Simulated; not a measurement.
{"formula": "C12H14O6", "space_group": "C222_1", "property": "orbital make-up of the electronic states", "method": {"name": "r²SCAN+rVV10, with Löwdin's projections of the states", "program": "our DFT code", "known_error": "In our tests on 61 crystals, our DFT code and VASP agreed within 0.05 eV on a centre and 1 point on a share nine times in ten, but another choice of orbitals often changes a share by 10 to 60% of itself, and typically moves a centre by 0.1 eV, or by 0.3 for an early metal's d and 0.7 for a metal's p."}, "notes": ["Our DFT code projects the states on free atoms' orbitals, made orthogonal by Löwdin's method, and our own script averages over energy, so counts and shares are approximate.", "A shell's centre is the mean energy of the middle 80% of its filled states, over all its element's atoms, and its marks are the means around their 10% and 90% points. Its count includes its share of the bonds, so a formally empty shell has one too.", "Energies are from the valence-band top, and states are counted down to −12 eV. A shell may have gaps between its marks, so its centre is a mean and needn't be a level. Weight in a distant band can pull a mark far out, and the centre too.", "The shares of the highest filled and the lowest empty state are means over any states that are degenerate with them. Those within 0.3 eV can differ, since a flatter band nearby can outweigh that state.", "The rest of the states lies in shells that aren't named, such as most elements' outer s, or in no orbital, as between the atoms.", "The remaining notes are on the crystal's structure and ground state.", "In a crystal of molecules, the gap in r²SCAN+rVV10 was typically 35 to 45% narrower than by G₀W₀ in our tests."], "caution": "Some of these results are doubtful; see the notes after them.", "structure": {"cell": {"a": 4.906, "b": 11.39, "c": 19.964}, "sites": [["C", "4b", 0, 0.0177, 0.25], ["C", "4b", 0, 0.2611, 0.25], ["C", "8c", 0.0271, 0.4353, 0.6248], ["C", "8c", 0.0696, 0.3507, 0.9291], ["C", "8c", 0.1784, 0.4635, 0.408], ["C", "8c", 0.1691, 0.0791, 0.2938], ["C", "8c", 0.1762, 0.2016, 0.2926], ["H", "4b", 0, 0.3562, 0.25], ["H", "4b", 0, 0.9226, 0.25], ["H", "8c", 0.033, 0.4066, 0.4337], ["H", "8c", 0.1345, 0.1878, 0.4879], ["H", "8c", 0.1634, 0.3852, 0.6574], ["H", "8c", 0.1682, -0.0043, 0.0574], ["H", "8c", 0.1864, 0.2498, 0.8246], ["H", "8c", 0.2821, 0.4132, 0.3693], ["O", "8c", 0.0851, 0.2736, 0.5511], ["O", "8c", 0.1856, 0.1295, 0.4523], ["O", "8c", 0.1847, 0.4883, 0.837]], "relaxed_in": "r²SCAN+rVV10", "starting_structure": "a measured one from the Crystallography Open Database"}, "values": {"filled_shells": {"C 2p": {"electrons_per_atom": 2.6, "centre_eV": -5.21, "lower_mark_eV": -9.3, "upper_mark_eV": -1.5}, "H 1s": {"electrons_per_atom": 0.6, "centre_eV": -5.67, "lower_mark_eV": -10.5, "upper_mark_eV": -3.1}, "O 2p": {"electrons_per_atom": 4.5, "centre_eV": -4.65, "lower_mark_eV": -9.1, "upper_mark_eV": -1.6}}, "shares_within_0.3_eV_of_the_valence_band_top_percent": {"C 2p": 71, "O 2p": 26, "H 1s": 1, "the rest": 2}, "shares_within_0.3_eV_of_the_conduction_band_bottom_percent": {"C 2p": 64, "O 2p": 25, "H 1s": 4, "the rest": 8}, "shares_of_the_highest_filled_state_percent": {"C 2p": 73, "O 2p": 24, "H 1s": 1, "the rest": 1}, "shares_of_the_lowest_empty_state_percent": {"C 2p": 64, "O 2p": 23, "H 1s": 5, "the rest": 8}}, "ground_state": {"method": "r²SCAN+rVV10", "program": "our DFT code", "energy_above_hull_meV_per_atom": 196, "magnetic_order": "none"}, "notes_on_the_results": {"notes": ["What a shell has below the lowest energy that is counted, as in the 2s bands of N, O and F, is left out, so its count can be short. That limit may run through a band here, so the marks and centres of H 1s may depend on it.", "The remaining notes are on the crystal's structure and ground state.", "Its volume ends 8% smaller than in the measured structure from which it began. The calculation leaves out thermal and zero-point expansion."]}, "run_times": {"this_property": ["Our DFT code, r²SCAN+rVV10 single point with density of states (64 atoms, 108 k-points, 432-point k-mesh for the density of states): 4.5 min on 16 vCPUs (Intel Xeon)."]}}